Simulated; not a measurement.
{"formula": "MgCu14Si", "space_group": "Amm2", "property": "electric field gradients and quadrupole couplings", "method": {"name": "r²SCAN", "program": "dft", "known_error": "In our tests on 74 crystals, 83 quadrupole couplings of various elements lay typically 10% from the measured ones, and within 25% four times in five, though small ones can be far off."}, "caution": "Some of these results are doubtful; see the notes after them.", "values": {"sites": null}, "structure": {"cell": {"a": 8.301, "b": 5.263, "c": 8.68}, "sites": [["Mg", "2a", 0, 0, 0], ["Cu", "2b", 0.5, 0, 0.1477], ["Cu", "2b", 0.5, 0, 0.6476], ["Cu", "4c", 0.246, 0, 0.3218], ["Cu", "4c", 0.2587, 0, 0.8219], ["Cu", "4d", 0, 0.2455, 0.7483], ["Cu", "4e", 0.5, 0.2459, 0.3977], ["Cu", "8f", 0.254, 0.2455, 0.5728], ["Si", "2a", 0, 0, 0.5013]], "relaxed_in": "r²SCAN", "starting_structure": "a calculated one from the Alexandria database"}, "ground_state": {"method": "r²SCAN", "program": "dft", "energy_above_hull_meV_per_atom": 61, "magnetic_order": "none"}, "notes_on_the_results": {"notes": ["The gradients are for atoms at rest. Vzz is the tensor's principal value of largest size, in 10²¹ V/m², and η its asymmetry. C_Q is the size of eQVzz/h, for ⁶³Cu, which has spin 3/2 and Q = −220 mb (Stone, IAEA, INDC(NDS)-0833, 2021). A site's number counts its element's sites in the structure's order. None is given as a value, since a gradient at Cu didn't settle.", "The gradient at Cu1 didn't settle, since its Vzz of about −0.23 changes by 0.20 on a coarser mesh of k-points.", "The gradient at Cu2 didn't settle, since its Vzz of about −0.14 changes by 0.21 on a coarser mesh of k-points.", "At Cu3, Vzz = +1.24 along its bonds to Cu and Si and η = 0.22, so ⁶³Cu has C_Q = 6.58 MHz and its NQR line at 3.32 MHz.", "At Cu4, Vzz = −1.10 along b (towards a neighbouring Cu) and η = 0.53, so ⁶³Cu has C_Q = 5.83 MHz and its NQR line at 3.05 MHz. A coarser mesh of k-points changes it by 7%.", "At Cu5, Vzz = +3.03 along c and η = 0.83, so ⁶³Cu has C_Q = 16.1 MHz and its NQR line at 8.92 MHz.", "The gradient at Cu6 didn't settle, since its Vzz of about +0.25 changes by 0.15 on a coarser mesh of k-points.", "At Cu7, Vzz = +1.61 at 25° to its shortest bond (to Cu) and η = 0.87, so ⁶³Cu has C_Q = 8.54 MHz and its NQR line at 4.78 MHz.", "By Löwdin's projections, Cu3's d orbitals hold 9.79 electrons, and dxy + dx²−y² − (dxz + dyz)/2 − dz² is +0.02, with z along the axis of Vzz; Cu5's d orbitals hold 9.78 electrons, and dxy + dx²−y² − (dxz + dyz)/2 − dz² is +0.03, with z along the axis of Vzz; Cu7's d orbitals hold 9.79 electrons, and dxy + dx²−y² − (dxz + dyz)/2 − dz² is +0.01, with z along the axis of Vzz. These counts move charge from anions to cations, so they compare only between sites with like neighbours, and to about 0.03 electron. A positive imbalance makes Vzz more positive, but uneven p orbitals, which aren't counted, often outweigh it.", "Vzz at other sites: Mg −0.26, Si −1.53.", "At another element's site that isn't called unsure, a coarser mesh of k-points may change the gradient by up to a quarter, or by 0.04 × 10²¹ V/m² where it is small."]}, "run_times": {"this_property": ["r²SCAN single point with electric field gradients, 2 runs (16 atoms): 49 s (500 k-points) and 83 s (960 k-points) on 16 vCPUs (Intel Xeon).", "r²SCAN single point (16 atoms, 1,152 k-points): 1.7 min on 16 vCPUs (Intel Xeon).", "Together these used 62 vCPU-minutes."]}}